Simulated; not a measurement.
{"formula": "SbP5O15", "space_group": "P2_1/m", "property": "spin–orbit splittings at the band edges", "method": {"name": "r²SCAN with spin–orbit coupling", "program": "dft", "known_error": "In our tests on 11 semiconductors with no atom heavier than tellurium, r²SCAN's split-off energies were typically 5% under the measured ones (in Carrier and Wei, arXiv:cond-mat/0403409), while its gaps are usually too narrow, and its spin splittings have had only one test against measurement (Sakano et al., arXiv:1205.3005)."}, "notes": ["The bands, and so the gap, were made self-consistent with spin–orbit coupling, with no atom moved.", "The crystal has an inversion, which with time reversal keeps every level twofold, so no band's spins are split.", "Coordinates of k are in the reciprocal axes of the conventional cell.", "The remaining notes are on the crystal's structure and ground state.", "The gap in r²SCAN+rVV10 is typically 20 to 30% too narrow, by our tests."], "caution": "The crystal's structure or ground state is in some doubt; see the notes after the results.", "values": {"r²SCAN_gap_without_the_coupling_eV": 1.61, "r²SCAN_gap_with_the_coupling_eV": 1.61, "valence_top_at": "near k = (0.5, 0.08, −0.08)", "conduction_bottom_at": "Γ", "valence_spin_splitting_meV": 0, "valence_spin_splitting_coefficient_α_eV_Å": 0, "conduction_spin_splitting_meV": 0, "conduction_spin_splitting_coefficient_α_eV_Å": 0}, "structure": {"cell": {"a": 5.253, "b": 13.673, "c": 7.707, "beta": 102.22}, "sites": [["Sb", "2a", 0, 0, 0], ["P", "2e", 0.1876, 0.25, 0.4281], ["P", "4f", 0.1755, 0.082, 0.6611], ["P", "4f", 0.4907, 0.1416, 0.0107], ["O", "2e", 0.0494, 0.25, 0.2421], ["O", "2e", 0.4703, 0.25, 0.494], ["O", "2e", 0.5024, 0.25, 0.0783], ["O", "4f", 0.0407, 0.5635, 0.2271], ["O", "4f", 0.0543, 0.1614, 0.5297], ["O", "4f", 0.2368, 0.601, 0.9392], ["O", "4f", 0.2974, 0.5038, 0.6049], ["O", "4f", 0.3038, 0.0848, 0.0991], ["O", "4f", 0.3925, 0.1461, 0.8085]], "relaxed_in": "r²SCAN+rVV10", "starting_structure": "a calculated one from the Alexandria database"}, "ground_state": {"method": "r²SCAN+rVV10", "program": "dft", "energy_above_hull_meV_per_atom": 96, "magnetic_order": "none"}, "notes_on_the_results": {"notes": ["Without the coupling, neither edge is a threefold level that lies clear of the other bands, so no split-off energy is given.", "The remaining notes are on the crystal's structure and ground state.", "The crystal's relaxation moved far from the starting structure."]}, "run_times": {"this_property": ["r²SCAN single point, 2 runs (42 atoms): 9 s (24 k-points) and 44 s (80 k-points) on 16 vCPUs (Intel Xeon).", "r²SCAN single point with band energies, 2 runs (42 atoms, 24 k-points): 24 s (bands at 42 k-points) and 32 s (bands at 56 k-points) on 16 vCPUs (Intel Xeon).", "r²SCAN+SOC single point with band energies (42 atoms, 24 k-points, with a search for the band edges over many further k-points): 59 s on 16 vCPUs (Intel Xeon).", "Together these used 45 vCPU-minutes."]}}